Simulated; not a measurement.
{"formula": "RbCa2Ta3O10", "space_group": "P4/mmm", "property": "Bader charges", "method": {"name": "r²SCAN, with Bader's analysis of the density", "program": "our DFT code", "known_error": "In our tests on over 100 crystals, our DFT code's and VASP's mean charges of an element differed by 0.01 e in the median, and by about 0.3 e at most, in perchlorates, where our DFT code's match a calculation with all the electrons."}, "notes": ["Sites are numbered by element in the order of the structure's list, and are given only where an element's atoms differ by 0.05 e or more.", "A Bader charge is not an oxidation state: in a salt it's usually smaller, and in an alloy it also counts how the atoms share the space.", "Our own script averages the atoms' charges, and gives any maximum of the density on a bond between two like atoms of a non-metal or metalloid to those atoms.", "The values leave out spin–orbit coupling.", "The remaining notes are on the crystal's structure and ground state.", "The gap in r²SCAN is typically 20 to 30% too narrow, by our tests."], "values": {"mean_charges_e": {"Rb": 0.9, "Ca": 1.65, "Ta": 2.99, "O": -1.32}, "charges_of_unlike_sites_e": {"Ta1": 3.04, "Ta2": 2.97, "O1": -1.36, "O2": -1.16, "O3": -1.38, "O4": -1.34}, "mean_basin_volumes_Å3": {"Rb": 28.2, "Ca": 12.3, "Ta": 9.2, "O": 15.0}}, "structure": {"cell": {"a": 3.902, "c": 15.117}, "sites": [["Rb", "1a", 0, 0, 0], ["Ca", "2g", 0, 0, 0.3501], ["Ta", "1d", 0.5, 0.5, 0.5], ["Ta", "2h", 0.5, 0.5, 0.219], ["O", "2e", 0, 0.5, 0.5], ["O", "2h", 0.5, 0.5, 0.1014], ["O", "2h", 0.5, 0.5, 0.371], ["O", "4i", 0, 0.5, 0.2472]], "relaxed_in": "r²SCAN", "starting_structure": "a measured one from the Crystallography Open Database"}, "ground_state": {"method": "r²SCAN", "program": "our DFT code", "energy_above_hull_meV_per_atom": 38, "magnetic_order": "none"}, "run_times": {"this_property": ["Our DFT code, r²SCAN single point with Bader charges (16 atoms, 196 k-points): 32 s on 4 vCPUs (AMD EPYC)."]}}